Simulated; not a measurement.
{"formula": "IrZn2Si", "space_group": "P6_3/mmc", "property": "Mössbauer parameters", "of": {"nucleus": "193Ir"}, "method": {"name": "r²SCAN", "program": "dft", "known_error": "These runs use's own PAW data, which differ from the ground state's."}, "notes": ["Spin–orbit coupling is left out, which can move the gradients at and beside Ir. In our tests it moved some heavy elements' by next to nothing, and Bi's in Bi₂Se₃ by over half."], "structure": {"cell": {"a": 4.048, "c": 8.275}, "sites": [["Ir", "2c", "1/3", "2/3", 0.25], ["Zn", "4f", "1/3", "2/3", 0.5727], ["Si", "2b", 0, 0, 0.25]], "relaxed_in": "r²SCAN", "starting_structure": "a calculated one from the Open Quantum Materials Database"}, "values": {"sites": {"Ir": {"isomer_shift_mm_per_s": 0.56, "quadrupole_splitting_mm_per_s": -0.33, "Vzz_1e21_V_per_m2": -2.15, "asymmetry": 0, "Vzz_axis": "along c"}}}, "ground_state": {"method": "r²SCAN", "program": "dft", "energy_above_hull_meV_per_atom": 0, "magnetic_order": "none"}, "notes_on_the_results": {"notes": ["The parameters are for atoms at rest. Velocities are for the γ ray of 73 keV. The splitting has the sign of eQVzz, for the ground level's tabulated quadrupole moment Q of +751 mb (Stone, IAEA, INDC(NDS)-0833, 2021).", "By Löwdin's projections in the DFT code, Ir's d orbitals hold 8.38 electrons, and dxy + dx²−y² − (dxz + dyz)/2 − dz² is −0.08, with z along the axis of Vzz. These counts move charge from anions to cations, so they compare only between sites with like neighbours, and to about 0.03 electron. A positive imbalance makes Vzz more positive, but uneven p orbitals, which aren't counted, often outweigh it.", "The isomer shift is against Ir metal, from the density at the nucleus by a straight line that is fitted to the measured shifts of 7 sites. So few sites make the known error itself unsure, and five of them are complex ions, which we calculated in salts of our own choice."]}, "run_times": {"this_property": ["r²SCAN single point with electric field gradients (8 atoms, 4,000 k-points): 32 s on 4 vCPUs (Intel Xeon).", "r²SCAN single point with electric field gradients on a coarser k-mesh as a check (8 atoms, 2,048 k-points): 32 s on 4 vCPUs (Intel Xeon).", "r²SCAN single point (8 atoms, 864 k-points): 15 s on 4 vCPUs (AMD EPYC).", "Together these used 5.3 vCPU-minutes."]}}